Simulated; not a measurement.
{"formula": "Sr3MgO", "space_group": "Pm-3m", "property": "electric field gradients and quadrupole couplings", "method": {"name": "r²SCAN+rVV10", "program": "dft", "known_error": "In our tests on 74 crystals, none a known magnet or with a U, 83 quadrupole couplings lay typically 10% from the measured ones, but small ones can be far off, and in four salts with nearly degenerate d orbitals Fe's Mössbauer splittings were mostly 1.6 to 3 times too large."}, "notes": ["The gradients are for atoms at rest. Vzz is the tensor's principal value of largest size. A coupling is the size of eQVzz/h, for the isotope's tabulated quadrupole moment Q (Stone, IAEA, INDC(NDS)-0833, 2021)."], "caution": "Some of these results are doubtful; see the notes after them.", "structure": {"cell": {"a": 5.282}, "sites": [["Sr", "3c", 0, 0.5, 0.5], ["Mg", "1a", 0, 0, 0], ["O", "1b", 0.5, 0.5, 0.5]], "relaxed_in": "r²SCAN+rVV10", "starting_structure": "a calculated one from the Alexandria database"}, "values": {"sites": {"Sr": {"Vzz_1e21_V_per_m2": -6.85, "asymmetry": 0.0, "Vzz_axis": "along ⟨100⟩ (towards a neighbouring O)", "isotope": "87Sr", "quadrupole_coupling_size_MHz": 50.5, "highest_NQR_line_MHz": 8.42}, "Mg": {"Vzz_1e21_V_per_m2": 0.0}, "O": {"Vzz_1e21_V_per_m2": 0.0}}}, "ground_state": {"method": "r²SCAN+rVV10", "program": "dft", "energy_above_hull_meV_per_atom": 68, "magnetic_order": "ferromagnetic", "kind_of_order_is_decided_in_this_method": false}, "notes_on_the_results": {"notes": ["The run for the nuclei lost most of the crystal's weak moments, so its values aren't those of the magnetic state.", "Among the atoms of Sr, Vzz lies along 3 different directions.", "The remaining notes are on the crystal's structure and ground state.", "The magnetic order is undecided, since the lowest states are too close to rank with confidence. DFT often gives a metal weak moments that the real one lacks, so this one's may not be real."]}, "run_times": {"this_property": ["r²SCAN+rVV10 single point with electric field gradients (5 atoms, 2,916 k-points, spin-polarised): 15 s on 16 vCPUs (AMD EPYC).", "r²SCAN+rVV10 single point with electric field gradients (5 atoms, 1,372 k-points, spin-polarised): 48 s on 4 vCPUs (AMD EPYC).", "Together these used 7.2 vCPU-minutes."]}}